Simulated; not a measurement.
{"defect": "a vacancy of N", "passivant": "2 F", "place": "1.4 Å into the Al₀.₂₅Ga₀.₇₅N from interface 1, the metal face, (0001), of Al₀.₂₅Ga₀.₇₅N under Si₃N₄", "stack": "Si₃N₄ on the polar faces of Al₀.₂₅Ga₀.₇₅N", "series": ["the passivants of one N vacancy (at N133, a vacancy of N) in a stack of Si₃N₄ on the polar faces of Al₀.₂₅Ga₀.₇₅N, by the passivant", "2 F, at the vacancy that N133 leaves in a stack of Si₃N₄ on the polar faces of Al₀.₂₅Ga₀.₇₅N, and in stacks of the same bonding, by the channel's share of Al"], "model": "The clean cell has 292 atoms and is 11.5 × 11.5 Å in the plane. It repeats 12 Å of Al₀.₂₅Ga₀.₇₅N and 11 Å of amorphous Si₃N₄, with no vacuum. In the plane the Al₀.₂₅Ga₀.₇₅N has r²SCAN's lattice constant of GaN (a = 3.184 Å). About a quarter of each plane's cations are Al, at random, but its band edges are an ordered alloy's. The film is one small network of about 3.0 g/cm³, which stands in for the glass. 10% of its atoms are H, which its band edges and permittivity leave out. Interface 1 has ten Ga–N and three Al–N bonds to the film. Interface 2 has seven N–Si bonds to the film, with three threefold N atoms left unbonded to it. Both faces' bonding was chosen by counting electrons, to fill every bond and to offset the crystal's polarisation. In r²SCAN the highest filled level, which lies mostly on N in the film, is 0.5 eV over the channel's valence edge. The cell has one twofold N atom, five fourfold N atoms and one fivefold Si atom. The cell has the bonds of a model of Si₃N₄ on the polar faces of GaN. That is one of 48 networks that were annealed by switching bonds under a model of springs, with 21 H atoms on chosen sorts of site. The learned potential PET-MAD relaxed the lowest, and r²SCAN chose among eight for a low energy, a clean gap, a small field in the channel and a usual density. The cell was aged until 47 anneals and pushes with PET-MAD proposed nothing that r²SCAN put 0.01 eV lower. r²SCAN then relaxed its atoms and its period. A real interface has many local structures, and this is only one.", "method": "Plane-wave PAW DFT in our DFT code, with waves that fade out about a cutoff of 510 eV and end at 561, the one k-point (¼, ¼, ¼) and 0.01 eV of Gaussian smearing. The meta-GGA r²SCAN and the screened hybrid HSE06 each relaxed all the atoms, at a fixed lattice. The learned potential PET-MAD, which knows no charge, relaxed 86 starts of the bare defect and 64 with the passivant, and proposed their forms. Rough neutral single points, and then the relaxed states' orbitals, suggested which charges could be stable with the Fermi level between about 0.0 and 5.2 eV on HSE06's scale below. No charge past ±4 was tried, nor past ±2 in a cell that differs from the clean one only by an O atom or an added H. r²SCAN relaxed the likeliest forms, and any that were built by rule, with the charge +3, +2, +1, 0, −1, −2, −3 or −4 when bare and +1, 0 or −1 with the passivant. In each charge that the bare defect or the passivated one held, it also relaxed any new form among the lowest two that another learned potential found from those forms and 32 or more distortions. For the bare and the passivated defect that search had two rounds, whose starts and forms are counted together, repeats included. The second had more and other distortions, and handed up to twice as many forms to r²SCAN. HSE06 relaxed the lowest of them, and further starts. Each charge's lowest state was then solved again with a free spin and a search for lower electronic states. A charge counts only if it stays at the defect, and its periodic images are removed by this study's own solution of Komsa and Pasquarello's model for layered dielectrics. The single points are only of the charges that HSE06 holds. So small a cell can't show a shallow level. A layer's band edges are calculated apart, in the same functional on a k-mesh, and lined up by the potential at its inner atoms. They are the bulk material's, and lack a thin layer's confinement, though a monolayer's are those of the lone sheet. A crystal's have r²SCAN's shift from spin–orbit coupling, which nothing else has, and a glass's lie in the tails of its bands. No energy has vibrations or temperature.", "known_errors": "Against 10 measured activation energies of H₂'s reaction with dangling bonds and of the H's loss, with zero-point terms, HSE06 was 0.35 eV off on average (16% of their size). That missed our marks, but beat predicting no change between like cases. The others' mean misses were: HISS 0.36 eV (17%), r²SCAN 0.39 eV (18%). At the Si and Ge of a channel, its barriers counted from H₂ in the gas were on average 0.33 eV too low (21%), and its energies to free an H atom 0.48 eV too high (18%). Some of the measured barriers count from H₂ dissolved in the oxide, which could move that first error by 0.1 eV (6%) either way. Those are all in Si, SiGe, SiC or SiO₂, and no other material's, passivant's or step's energy was checked. r²SCAN's anharmonic X–H stretches were on average 2.6% from 12 measured ones, some of them on free surfaces. That failed our check, as it did no better between like cases than predicting no change. Against 10 measured levels of dangling bonds at Si and SiC under SiO₂, HSE06 was 0.58 eV off on average (28% of the gap). That failed our check, as it did no better between like cases than predicting no change. On Si its +1/0 levels were on average 0.31 eV too low (28%), and its 0/−1 levels 0.13 eV too high (12%). On SiC those of a C adatom over a second-layer C, which may not be the measured centre, were 2.01 eV too high (62%). On the hollow site, which was tried afterwards, its +1/0 level was 0.43 eV too low (13%), and its 0/−1 level 0.92 eV too high (28%). Against 46 measured levels of main-group defects in bulk crystals, placed in the middle of such stacks' channels, HSE06 gave a value for 43, and was 0.13 eV off on average (7% of the gap). That missed our marks, but beat predicting no change between like cases. Against 24 measured levels of transition metals placed likewise, HSE06 was 0.18 eV off on average (13% of the gap). That passed our check. Against 9 measured levels in insulators, which are less surely assigned, HSE06 gave a value for 7, and was 0.54 eV off on average (8% of the insulator's calculated gap), mostly too low. That missed our marks, but beat predicting no change between like cases. Against 36 measured valence offsets at insulators, HSE06 was 0.73 eV off on average (36% of their size), mostly too low. That missed our marks, but beat predicting no change between like cases. HSE06's isotropic hyperfine couplings were a median of 22% from 9 measured ones. That missed our marks, but beat predicting no change between like cases. This stack's HSE06 barrier for holes from Al₀.₂₅Ga₀.₇₅N into amorphous Si₃N₄, at its (0001) face, is 0.83 eV (19% of the latter layer's calculated gap) under one laboratory's measurement. This stack's HSE06 barrier for electrons from Al₀.₂₅Ga₀.₇₅N into amorphous Si₃N₄, at its (0001) face, is 0.70 eV (94%) over one laboratory's measurement. At the nitride's K centre (a dangling bond on Si with three N behind it), HSE06 had the neutral's spin on that Si, as measured, at 6 of 6 sites, and the measured negative U at 2 of 6 sites (with no value at 1). The mean of its two levels was 1.22 eV too low (27% of the gap). This is no independent check. A 4×4 k-mesh moved r²SCAN's formation energies of seven defects by up to 0.03 eV (about 1%) in a stack on Si that is 12 Å wide, and a Si vacancy's by 0.18 eV (about 5%) in one of 11 Å. The search for forms had one round unless the method says two, and it can miss a lower one, above all in a glass. After one round, a harder search put some charge over 0.1 eV lower in r²SCAN in 18 of 70 random defects, by 0.55 eV on average (19% of those formation energies) and up to 1.3. After two, a third round did so in 8 of 50 others, by 0.47 eV on average (23% of those formation energies) and up to 1.0. A state with fewer than two unpaired electrons had our DFT code's light search for lower electronic states, and its standard one lowered none of 180 such states. In 139 defects, VASP's r²SCAN levels on the same structures differed by 0.02 eV on average (0.8% of the first layer's HSE06 gap). In 73 cases drawn at random, a wider search from another seed found a passivated form over 0.1 eV lower in r²SCAN for 21, by up to 3.44 eV (74% of its binding energy). In 69 cases, VASP's r²SCAN binding energy on the same structures differed by 0.03 eV on average (0.5%).", "notes": ["The lone interstitial: In HSE06's charge −1 it brings the new bonds Al50–F293, Al51–F293 and Al56–F293. Charge +3 and +2 is lower in part of the gap, with holes in a new bond between two of the stack's anions beside the F.", "In HSE06 the valence band of amorphous Si₃N₄ reaches into the gap of Al₀.₂₅Ga₀.₇₅N, to 0.75 eV, so a level or a Fermi level under that lies in that band."], "conventions": "Edges, levels and orbitals count from each functional's own valence edge of Al₀.₂₅Ga₀.₇₅N, where that layer comes nearest to the bare defect, though a lone interstitial inside that layer counts from the edge at its own place. A built-in field makes that edge vary with depth, which moves any energy that changes the charge. A binding energy is what it takes to remove the passivant, and a reaction energy is negative where passivation gives energy off. An energy at an edge or at mid-gap has the Fermi level there in Al₀.₂₅Ga₀.₇₅N, and each defect in its lowest held charge. Atoms keep their numbers in the clean stack, added ones follow those, and z runs across the layers. Each near atom is at its periodic image nearest the defect, so a bond may cross the cell's edge. An IAO charge is an atom's charge in our DFT code's intrinsic atomic orbitals.", "band_edges_eV": {"HSE06": {"Al₀.₂₅Ga₀.₇₅N": {"valence": 0.0, "conduction": 3.72}, "amorphous Si₃N₄": {"valence": 0.75, "conduction": 5.2}}, "HISS": {"Al₀.₂₅Ga₀.₇₅N": {"valence": 0.0, "conduction": 4.6}, "amorphous Si₃N₄": {"valence": 0.68, "conduction": 5.96}}, "TASK": {"Al₀.₂₅Ga₀.₇₅N": {"valence": 0.0, "conduction": 3.68}, "amorphous Si₃N₄": {"valence": 0.84, "conduction": 5.36}}, "r²SCAN": {"Al₀.₂₅Ga₀.₇₅N": {"valence": 0.0, "conduction": 2.9}, "amorphous Si₃N₄": {"valence": 0.81, "conduction": 4.36}}, "G₀W₀ from HSE06, in the bulk crystal, on HSE06's scale, with no like correction to the defect's levels": {"known_error": "G₀W₀'s edges aren't shown to be better than the hybrids'. It has no vertex terms or vibrations, its gap of Si is 1.41 eV, or 26% over the 1.12 measured at room temperature, and a start from r²SCAN made seven crystals' gaps 6 to 15% narrower.", "Al₀.₂₅Ga₀.₇₅N": {"valence": -0.83, "conduction": 3.66}}}, "binding_energy_eV": {"against 2 free F atoms": {"with both in charge +1": {"HSE06": 8.61, "HISS": 8.97, "r²SCAN": 9.26}, "with both in charge 0": {"HSE06": 8.33, "HISS": 8.71, "r²SCAN": 8.94}, "with both in charge −1": {"HSE06": 9.09, "HISS": 9.54, "r²SCAN": 9.72}, "at the valence edge": {"HSE06": 7.32, "HISS": 6.8, "r²SCAN": 9.09}, "at mid-gap": {"HSE06": 8.61, "HISS": 8.97, "r²SCAN": 9.26}, "at the conduction edge": {"HSE06": 9.09, "HISS": 9.54, "r²SCAN": 9.71}}, "against 2 separate atoms of interstitial F, as found at one place 6.0 Å into the Al₀.₂₅Ga₀.₇₅N": {"at the valence edge, with that as the fluoride ion": {"HSE06": 8.78, "r²SCAN": 8.83}, "at mid-gap, with that as the fluoride ion": {"HSE06": 6.36, "r²SCAN": 6.1}, "at the conduction edge, with that as the fluoride ion": {"HSE06": 3.12, "r²SCAN": 3.66}, "at the valence edge, with that in its lowest charge, which in HSE06 is +3": {"r²SCAN": 4.31}}}, "reaction_energy_at_mid-gap_eV": {"exchanging atoms with F₂ molecules": {"HSE06": -7.06, "HISS": -7.68, "r²SCAN": -7.55}, "from 2 HF, giving off H₂": {"HSE06": -1.25, "HISS": -1.6, "r²SCAN": -1.91}}, "effect on the gap of Al₀.₂₅Ga₀.₇₅N": {"bare, it has a deep level in the gap; with the passivant, it has a deep level in the gap": ["HSE06", "HISS", "TASK", "r²SCAN"]}, "lowest_held_charges_as_the_Fermi_level_rises_through_that_gap": {"bare": {"HSE06": ["+3", "+1", "0", "−1"], "HISS": ["+3", "+1", "0", "−1"], "TASK": ["+3", "+1", "0", "−1"], "r²SCAN": ["+3", "+1", "0"]}, "passivated": {"HSE06": ["+1", "−1"], "HISS": ["+1", "−1"], "TASK": ["+1", "−1"], "r²SCAN": ["+1", "−1"]}}, "charge_transition_levels_eV": {"bare": {"+3/+2, which are never the lowest together in HSE06": {"HSE06": 0.74, "HISS": 1.18, "TASK": 0.24, "r²SCAN": 0.14}, "+3/+1": {"HSE06": 0.65, "HISS": 1.08, "TASK": 0.11, "r²SCAN": 0.09}, "+2/+1, which are never the lowest together in HSE06": {"HSE06": 0.55, "HISS": 0.99, "TASK": -0.02, "r²SCAN": 0.04}, "+1/0": {"HSE06": 3.26, "HISS": 3.81, "TASK": 2.85, "r²SCAN": 2.6}, "0/−1": {"HSE06": 3.48, "HISS": 4.02, "TASK": 3.09, "r²SCAN": 2.9}}, "passivated": {"+1/0, which are never the lowest together in HSE06": {"HSE06": 3.54, "HISS": 4.07, "TASK": 3.34, "r²SCAN": 2.92}, "+1/−1": {"HSE06": 3.13, "HISS": 3.63, "TASK": 2.91, "r²SCAN": 2.52}, "0/−1, which are never the lowest together in HSE06": {"HSE06": 2.72, "HISS": 3.18, "TASK": 2.47, "r²SCAN": 2.12}}}, "agreement_of_the_functionals": {"spread_of_the_binding_energy_at_mid-gap": "0.65 eV, or 8% of HSE06's binding energy", "all_give_the_reaction_with_the_elements_one_sign": true}, "bare_at_mid-gap_in_HSE06": [{"charge": "+1", "net_spin_moment_mu_B": 0, "atoms": [{"atom": "Ga118", "bonds_angstrom": {"N102": 1.946, "N104": 1.955, "N101": 1.956}, "bond_angles_degrees": [108.6, 110.1, 111.8], "iao_charge": 0.63, "iao_charge_in_the_clean_stack": 0.85}, {"atom": "Ga147", "bonds_angstrom": {"N238": 1.9, "N134": 1.931, "N131": 1.936}, "bond_angles_degrees": [105.8, 112.6, 113.4], "iao_charge": 0.67, "iao_charge_in_the_clean_stack": 0.84}, {"atom": "Ga146", "bonds_angstrom": {"N243": 1.911, "N128": 1.922, "N130": 1.951}, "bond_angles_degrees": [105.9, 108.5, 118.1], "iao_charge": 0.71, "iao_charge_in_the_clean_stack": 0.86}, {"atom": "Ga149", "bonds_angstrom": {"N253": 1.863, "N135": 1.9, "N123": 1.919}, "bond_angles_degrees": [108.7, 113.0, 118.0], "iao_charge": 0.77, "iao_charge_in_the_clean_stack": 0.84}], "distances_across_the_defect_angstrom": {"Ga118–Ga147": 2.98, "Ga118–Ga146": 3.03, "Ga147–Ga146": 3.09, "Ga118–Ga149": 3.24, "Ga147–Ga149": 3.32, "Ga146–Ga149": 3.37}, "largest_move_of_a_host_atom_angstrom": {"within 5 Å": 0.16, "beyond": 0.05}, "localised_orbitals": [{"eV": 3.65, "spin": "both", "filling": 0.0, "share_on_the_near_atoms": 0.69, "largest_shares": {"Ga149": 0.2, "Ga146": 0.13, "N135": 0.06, "Ga118": 0.05}}, {"eV": 4.14, "spin": "both", "filling": 0.0, "share_on_the_near_atoms": 0.67, "largest_shares": {"Ga147": 0.17, "Ga149": 0.1, "Ga146": 0.08, "Ga118": 0.06}}, {"eV": 4.19, "spin": "both", "filling": 0.0, "share_on_the_near_atoms": 0.37, "largest_shares": {"Ga147": 0.07, "Ga118": 0.06, "Ga146": 0.06, "Ga149": 0.03}}], "included_correction_for_periodic_images_eV": 0.12}], "passivated_in_HSE06": [{"charge": "+1", "net_spin_moment_mu_B": 0, "atoms": [{"atom": "F293", "bonds_angstrom": {"Ga118": 2.121, "Ga146": 2.166, "Ga147": 2.203}, "bond_angles_degrees": [107.6, 110.6, 111.4], "iao_charge": -0.44}, {"atom": "F294", "bonds_angstrom": {"Al136": 1.963, "Ga150": 2.129}, "bond_angles_degrees": [95.5], "iao_charge": -0.53}, {"atom": "Ga118", "bonds_angstrom": {"N102": 1.891, "N104": 1.894, "N101": 1.898, "F293": 2.121}, "bond_angles_degrees": [98.8, 99.0, 99.7, 115.8, 117.4, 119.3], "iao_charge": 0.93, "iao_charge_in_the_clean_stack": 0.85}, {"atom": "Ga147", "bonds_angstrom": {"N238": 1.855, "N134": 1.874, "N131": 1.9, "F293": 2.203}, "bond_angles_degrees": [94.3, 101.3, 102.6, 109.3, 120.5, 122.2], "iao_charge": 0.91, "iao_charge_in_the_clean_stack": 0.84}, {"atom": "Ga146", "bonds_angstrom": {"N243": 1.872, "N128": 1.874, "N130": 1.907, "F293": 2.166}, "bond_angles_degrees": [97.5, 101.2, 105.1, 110.2, 113.1, 125.4], "iao_charge": 0.94, "iao_charge_in_the_clean_stack": 0.86}, {"atom": "Ga149", "bonds_angstrom": {"N253": 1.848, "N135": 1.852, "N123": 1.889}, "bond_angles_degrees": [114.1, 116.0, 120.6], "iao_charge": 0.91, "iao_charge_in_the_clean_stack": 0.84}], "distances_across_the_defect_angstrom": {"Ga147–Ga146": 3.53, "Ga118–Ga146": 3.54, "Ga118–Ga147": 3.55, "Ga118–Ga149": 3.65, "Ga147–Ga149": 3.67, "Ga146–Ga149": 3.67}, "new_bonds_angstrom": {"Ga118–F293": 2.12, "Al136–F294": 1.96, "Ga146–F293": 2.17, "Ga147–F293": 2.2, "Ga150–F294": 2.13}, "largest_move_of_a_host_atom_angstrom": {"within 5 Å": 1.19, "beyond": 0.11}, "included_correction_for_periodic_images_eV": 0.12, "near_atoms_angstrom": {"N135": [1.26, 0.7, -0.46], "Ga149": [1.09, -1.06, 0.1], "Ga150": [-0.05, 2.05, 0.26], "F293": [-1.01, -1.69, -0.71], "N134": [-1.81, 1.39, -0.53], "N253": [0.69, -1.25, 1.89], "Ga147": [-2.49, 0.06], "N238": [-2.33, -0.81, 1.82], "N123": [2.17, -2.41, -0.66], "Ga142": [3.12, 1.15, 0.3], "F294": [1.69, 2.59, 1.35], "N104": [0.8, -1.14, -3.11], "N155": [-0.78, 2.45, 2.25], "H156": [-0.03, 1.97, 2.8], "Ga118": [-0.99, -1.68, -2.83], "N129": [0.38, 3.77, -0.53], "N102": [-2.35, -0.4, -3.12], "Ga146": [-1.52, -3.64, 0.07], "N243": [-1.19, -3.27, 1.88], "N131": [-4.1, -0.94, -0.68], "N242": [1.33, 1.59, 3.96], "N121": [3.49, 2.87, -0.57], "Al136": [2.19, 4.09, 0.18], "N130": [-0.12, -4.71, -0.65], "Si229": [3.03, 1.57, 3.5], "N101": [-1.48, -3.49, -3.15], "N128": [-3.2, -4.03, -0.66], "H159": [2.95, 4.59, 1.49], "N291": [3.21, 3.24, 3.8], "H186": [2.22, 5.1, 2.73]}}, {"charge": "0", "net_spin_moment_mu_B": 1, "atoms": [{"atom": "F293", "bonds_angstrom": {"Ga149": 1.994, "Ga147": 2.032, "Ga118": 2.105}, "bond_angles_degrees": [111.9, 120.1, 127.7], "iao_charge": -0.43}, {"atom": "F294", "bonds_angstrom": {"Al136": 1.916, "Ga150": 2.177}, "bond_angles_degrees": [95.5], "iao_charge": -0.54}, {"atom": "Ga118", "bonds_angstrom": {"N102": 1.919, "N101": 1.924, "N104": 1.928, "F293": 2.105}, "bond_angles_degrees": [89.4, 94.2, 113.2, 113.8, 117.0, 125.5], "iao_charge": 0.85, "iao_charge_in_the_clean_stack": 0.85}, {"atom": "Ga147", "bonds_angstrom": {"N238": 1.866, "N134": 1.894, "N131": 1.917, "F293": 2.032}, "bond_angles_degrees": [87.1, 101.6, 108.3, 116.2, 119.1, 121.4], "iao_charge": 0.89, "iao_charge_in_the_clean_stack": 0.84}, {"atom": "Ga146", "bonds_angstrom": {"N128": 1.931, "N243": 1.943, "N130": 1.961}, "bond_angles_degrees": [105.3, 110.4, 118.8], "iao_charge": 0.63, "iao_charge_in_the_clean_stack": 0.86}, {"atom": "Ga149", "bonds_angstrom": {"N253": 1.857, "N135": 1.87, "N123": 1.908, "F293": 1.994}, "bond_angles_degrees": [90.2, 102.1, 110.9, 114.4, 114.9, 119.7], "iao_charge": 0.91, "iao_charge_in_the_clean_stack": 0.84}], "distances_across_the_defect_angstrom": {"Ga118–Ga146": 3.21, "Ga147–Ga146": 3.37, "Ga118–Ga147": 3.43, "Ga118–Ga149": 3.55, "Ga146–Ga149": 3.58, "Ga147–Ga149": 3.61}, "new_bonds_angstrom": {"Ga118–F293": 2.1, "Al136–F294": 1.92, "Ga147–F293": 2.03, "Ga149–F293": 1.99, "Ga150–F294": 2.18}, "largest_move_of_a_host_atom_angstrom": {"within 5 Å": 1.28, "beyond": 0.12}, "hirshfeld_spins": {"Ga146": 0.33, "Ga118": 0.1, "F293": 0.09, "N128": 0.07}, "hyperfine_couplings_MHz": [{"atom": "Ga146", "isotope": "Ga-69", "isotropic": 1771.3, "principal_values": [1681.8, 1683.7, 1948.4]}, {"atom": "F293", "isotope": "F-19", "isotropic": 1400.4, "principal_values": [1286.4, 1290.7, 1624.1]}, {"atom": "Ga118", "isotope": "Ga-69", "isotropic": 165.8, "principal_values": [144.2, 145.2, 207.9]}, {"atom": "N128", "isotope": "N-14", "isotropic": 29.7, "principal_values": [26.1, 26.2, 36.7]}], "localised_orbitals": [{"eV": 2.34, "spin": "up", "filling": 1.0, "share_on_the_near_atoms": 0.57, "largest_shares": {"Ga146": 0.31, "F293": 0.13, "N128": 0.08, "Ga118": 0.08}}, {"eV": 3.93, "spin": "down", "filling": 0.0, "share_on_the_near_atoms": 0.49, "largest_shares": {"Ga146": 0.2, "F293": 0.11, "Ga118": 0.09, "N101": 0.05}}], "included_correction_for_periodic_images_eV": 0.0}, {"charge": "−1", "net_spin_moment_mu_B": 0, "atoms": [{"atom": "F293", "bonds_angstrom": {"Ga149": 1.909, "Ga147": 1.923}, "bond_angles_degrees": [148.4], "iao_charge": -0.46}, {"atom": "F294", "bonds_angstrom": {"Si229": 1.668}, "iao_charge": -0.5}, {"atom": "Ga118", "bonds_angstrom": {"N101": 1.99, "N102": 2.015, "N104": 2.034, "Ga146": 2.603}, "bond_angles_degrees": [80.8, 101.6, 108.7, 110.7, 125.5, 125.7], "iao_charge": 0.59, "iao_charge_in_the_clean_stack": 0.85}, {"atom": "Ga147", "bonds_angstrom": {"N238": 1.868, "N134": 1.909, "N131": 1.916, "F293": 1.923}, "bond_angles_degrees": [81.8, 96.2, 108.4, 117.7, 123.2, 127.0], "iao_charge": 0.91, "iao_charge_in_the_clean_stack": 0.84}, {"atom": "Ga146", "bonds_angstrom": {"N128": 1.987, "N243": 2.004, "N130": 2.005, "Ga118": 2.603}, "bond_angles_degrees": [97.6, 98.9, 100.3, 107.1, 110.0, 139.4], "iao_charge": 0.53, "iao_charge_in_the_clean_stack": 0.86}, {"atom": "Ga149", "bonds_angstrom": {"N253": 1.858, "N135": 1.889, "F293": 1.909, "N123": 1.917}, "bond_angles_degrees": [83.5, 95.1, 115.4, 116.0, 119.0, 121.4], "iao_charge": 0.92, "iao_charge_in_the_clean_stack": 0.84}, {"atom": "Si229", "bonds_angstrom": {"N240": 1.66, "F294": 1.668, "N291": 1.699, "N242": 1.726}, "bond_angles_degrees": [93.2, 96.0, 97.9, 104.3, 124.9, 134.0], "iao_charge": 1.56, "iao_charge_in_the_clean_stack": 1.46}, {"atom": "N285", "bonds_angstrom": {"Si205": 1.609, "Si197": 1.655}, "bond_angles_degrees": [126.0], "iao_charge": -1.19, "iao_charge_in_the_clean_stack": -1.15}], "distances_across_the_defect_angstrom": {"Ga118–Ga146": 2.6, "Ga118–Ga147": 3.3, "Ga147–Ga146": 3.31, "Ga118–Ga149": 3.47, "Ga146–Ga149": 3.48, "Ga147–Ga149": 3.69}, "new_bonds_angstrom": {"Ga118–Ga146": 2.6, "Ga147–F293": 1.92, "Ga149–F293": 1.91, "Si229–F294": 1.67}, "broken_bonds_angstrom": {"Si229–N285": 2.69}, "largest_move_of_a_host_atom_angstrom": {"within 5 Å": 0.78, "beyond": 0.14}, "localised_orbitals": [{"eV": 1.66, "spin": "both", "filling": 1.0, "share_on_the_near_atoms": 0.58, "largest_shares": {"Ga146": 0.23, "Ga118": 0.2, "N101": 0.1, "F293": 0.09}}], "included_correction_for_periodic_images_eV": 0.03}], "higher_forms_with_the_passivant": {"charge +1": {"HSE06": [{"eV_higher": 0.04, "net_spin_moment_mu_B": 0, "new_bonds_angstrom": {"Ga118–F293": 2.12, "Al136–F294": 2.05, "Ga142–F294": 2.17, "Ga146–F293": 2.16, "Ga150–F294": 2.17, "H156–N242": 1.02}, "broken_bonds_angstrom": {"N155–H156": 2.05}}], "r²SCAN": [{"eV_higher": 0.03, "net_spin_moment_mu_B": 0, "new_bonds_angstrom": {"Ga118–F293": 2.11, "Al136–F294": 2.08, "Ga142–F294": 2.14, "Ga146–F293": 2.16, "Ga150–F294": 2.16, "H156–N242": 1.03}, "broken_bonds_angstrom": {"N155–H156": 2.06}}, {"eV_higher": 0.51, "net_spin_moment_mu_B": 0, "new_bonds_angstrom": {"Ga118–F294": 2.04, "Ga146–F294": 1.9, "Ga147–F293": 2.1, "Ga147–F294": 2.19, "Ga149–F293": 1.88}}]}, "charge 0": {"HSE06": [{"eV_higher": 0.09, "net_spin_moment_mu_B": 1, "new_bonds_angstrom": {"Ga118–F293": 2.11, "Ga147–F293": 2.03, "Ga149–F293": 2.0, "Si229–F294": 1.68}, "broken_bonds_angstrom": {"Si229–N285": 2.67}}], "r²SCAN": [{"eV_higher": 0.05, "net_spin_moment_mu_B": 1, "new_bonds_angstrom": {"Ga118–F293": 2.02, "Al136–F294": 1.9, "Ga146–F293": 1.98, "Ga147–F293": 2.06, "Ga150–F294": 2.18}}, {"eV_higher": 0.12, "net_spin_moment_mu_B": 1, "new_bonds_angstrom": {"Ga118–F293": 2.04, "Al136–F294": 1.99, "Ga146–F293": 2.03, "Ga149–F293": 2.03, "Ga150–F294": 2.16}}]}, "charge −1": {"HSE06": [{"eV_higher": 0.08, "net_spin_moment_mu_B": 0, "new_bonds_angstrom": {"Ga118–Ga146": 2.6, "Al136–F294": 1.89, "Ga147–F293": 1.92, "Ga149–F293": 1.9}}], "r²SCAN": [{"eV_higher": 0.1, "net_spin_moment_mu_B": 0, "new_bonds_angstrom": {"Ga118–Ga146": 2.58, "Al136–F294": 1.9, "Ga147–F293": 1.93, "Ga149–F293": 1.91}}, {"net_spin_moment_mu_B": 0, "new_bonds_angstrom": {"Ga118–Ga147": 2.63, "Ga146–F293": 1.96, "Ga149–F293": 1.93, "H156–N242": 1.02, "Si229–F294": 1.64}, "broken_bonds_angstrom": {"N155–H156": 2.49, "Si229–N285": 2.8}}, {"eV_higher": 0.39, "net_spin_moment_mu_B": 0, "new_bonds_angstrom": {"Ga118–Ga147": 2.63, "Al136–F294": 1.97, "Ga146–F293": 1.95, "Ga149–F293": 1.93}}, {"eV_higher": 0.43, "net_spin_moment_mu_B": 0, "new_bonds_angstrom": {"Ga118–Ga149": 2.68, "Ga118–F293": 2.16, "Al136–F294": 1.94, "Ga146–F293": 1.9, "Ga147–F293": 1.96, "Ga150–F294": 2.17}}]}}, "run_times": ["r²SCAN relaxation in our DFT code, 51 runs (291 to 293 atoms): 58 to 1,648 s each on 16 vCPUs (AMD EPYC, AMD EPYC 9755, Intel Xeon, Intel Xeon 6975P-C).", "search of the defect's forms with the learned potential PET-MAD, 6 runs (291 to 293 atoms): 353 to 622 s each on 16 vCPUs (AMD EPYC, Intel Xeon).", "r²SCAN single point with a search for lower states in our DFT code, 9 runs (291 to 293 atoms): 137 to 422 s each on 16 vCPUs (AMD EPYC, Intel Xeon, Intel Xeon 6975P-C).", "r²SCAN rough single points on the proposed forms in our DFT code, 20 runs (291 to 293 atoms): 38 to 405 s each on 16 vCPUs (AMD EPYC, AMD EPYC 9755, Intel Xeon, Intel Xeon 6975P-C, Intel Xeon Platinum 8259CL).", "relaxations with a learned potential, and not DFT, 22 runs (291 to 293 atoms): 6 to 23 s each on one shared H100.", "HSE06 relaxation in our DFT code, 10 runs (291 to 293 atoms): 284 to 1,386 s each on 16 vCPUs (AMD EPYC, Intel Xeon, Intel Xeon 6975P-C).", "HSE06 single point with a search for lower states in our DFT code (292 atoms): 37 s on one H200.", "HSE06 relaxation in our DFT code, 6 runs (291 to 293 atoms): 453 to 1,294 s each on 32 vCPUs (AMD EPYC, Intel Xeon).", "HSE06 single point with a search for lower states in our DFT code, 10 runs (291 to 293 atoms): 684 to 3,344 s each on 32 vCPUs (AMD EPYC, Intel Xeon).", "HISS single point with a search for lower states in our DFT code, 5 runs (291 atoms): 1,173 to 1,527 s each on 32 vCPUs (AMD EPYC 9755, Intel Xeon).", "HISS single point with a search for lower states in our DFT code (292 atoms): 59 s on one H200.", "TASK single point with a search for lower states in our DFT code, 6 runs (291 to 292 atoms): 134 to 635 s each on 16 vCPUs (AMD EPYC, AMD EPYC 9755, Intel Xeon 6975P-C, Intel Xeon Platinum 8488C).", "r²SCAN relaxation in our DFT code, 26 runs (292 to 293 atoms): 12 to 29 s each on one H100.", "r²SCAN single point with a search for lower states in our DFT code, 4 runs (293 atoms): 13 to 25 s each on one H100.", "HSE06 relaxation in our DFT code, 6 runs (293 atoms): 16 to 42 s each on one H100.", "HSE06 single point with a search for lower states in our DFT code, 3 runs (293 atoms): 37 to 74 s each on one H100.", "HISS single point with a search for lower states in our DFT code, 3 runs (293 atoms): 51 to 88 s each on one H100.", "TASK single point with a search for lower states in our DFT code, 3 runs (293 atoms): 13 to 17 s each on one H100."]}